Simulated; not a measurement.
{"formula": "Cs2MgZnCl6", "space_group": "R-3m", "property": "band gap", "method": {"name": "HSE06, without phonons or spin–orbit coupling, but for the values that name the coupling", "program": "dft"}, "values": {"band_gap_eV": 4.99, "gap_type": "direct", "valence_top_at": "Γ", "conduction_bottom_at": "Γ", "least_direct_gap_eV": 4.99, "band_gap_with_spin_orbit_eV": 4.99}, "structure": {"cell": {"a": 7.144, "c": 35.299}, "sites": [["Cs", "6c", 0, 0, 0.1264], ["Cs", "6c", 0, 0, 0.2902], ["Mg", "3a", 0, 0, 0], ["Mg", "3b", 0, 0, 0.5], ["Zn", "6c", 0, 0, 0.4123], ["Cl", "18h", 0.157, 0.843, 0.4563], ["Cl", "18h", 0.1662, 0.8338, 0.6258]], "relaxed_in": "r²SCAN+rVV10", "starting_structure": "a calculated one from the Alexandria database"}, "ground_state": {"method": "r²SCAN+rVV10", "program": "dft", "energy_above_hull_meV_per_atom": 15, "band_gap_eV": 4.18, "magnetic_order": "none"}, "notes_on_the_results": {"notes": ["Spin–orbit coupling doesn't change the gap in r²SCAN on this structure, and so is taken not to change HSE06's."], "on_the_method": {"known_error": "In our tests on ten ionic halides to which it gave 4 to 6 eV, HSE06 was 1.1 to 2.6 eV narrower than the measured band gap."}}, "run_times": {"this_property": ["HSE06 single point with band energies (20 atoms, 16 k-points, bands at 2 k-points): 35 s on 16 vCPUs (Intel Xeon).", "r²SCAN single point, 2 runs (20 atoms): 12 s (25 k-points) and 24 s (108 k-points) on 4 vCPUs (Intel Xeon).", "r²SCAN single point with band energies (20 atoms, 25 k-points, bands at 26 k-points): 14 s on 16 vCPUs (Intel Xeon).", "r²SCAN single point with band energies (20 atoms, 25 k-points, bands at 3 k-points): 22 s on 4 vCPUs (Intel Xeon).", "r²SCAN+SOC single point with band energies (20 atoms, 25 k-points, with a search for the band edges over many further k-points): 27 s on 16 vCPUs (Intel Xeon).", "Together these used 24 vCPU-minutes.", "Of these, the runs added for a study of the band edges with spin–orbit coupling (methods run: r²SCAN, r²SCAN+SOC) used 15 vCPU-minutes.", "A calculation may also rest on runs that weren't added for it."]}}